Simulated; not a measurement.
{"formula": "ZrRh3", "space_group": "Pm-3m", "property": "relaxed structure and ground state", "method": {"name": "r²SCAN", "program": "dft", "in_general": "The crystal is relaxed with density functional theory in a plane-wave PAW code, using r²SCAN, a meta-GGA functional, with spin. DFT starts from a learned potential's guess (PET-MAD or PET-OMat) where that lies near the starting structure, and from the starting structure too where the guess goes far. A few collinear magnetic orders are tried wherever a moment survives, and the relaxation keeps the starting symmetry unless such an order lowers it. All this is at 0 K, for perfectly ordered crystals, without zero-point energy, spin–orbit coupling, a Hubbard U or long-range dispersion forces."}, "values": {"volume_Å3_per_atom": 15.17, "density_g_per_cm3": 10.95, "formation_energy_eV_per_atom": -0.74, "cohesive_energy_eV_per_atom": 6.24, "band_gap_eV": 0.0, "magnetic_order": "none"}, "structure": {"cell": {"a": 3.93}, "sites": [["Zr", "1a", 0, 0, 0], ["Rh", "3c", 0, 0.5, 0.5]], "relaxed_in": "r²SCAN", "starting_structure": "a measured one from the Crystallography Open Database", "before_relaxation": {"space_group": "Pm-3m", "cell": {"a": 3.92}, "sites": [["Zr", "1a", 0, 0, 0], ["Rh", "3c", 0, 0.5, 0.5]]}}, "measured": ["Measured at an unlisted temperature: a = 3.920 Å (Institute of Physics Conference Series 37, 85, 1978; COD 1539035). The relaxed volume is 0.8% larger."], "notes_on_the_results": {"notes": ["Relaxed ZrRh₃: space group Pm-3m, 4 atoms in the primitive cell, 15.17 Å³ per atom, 10.95 g/cm³", "Neighbours: Zr has 12 Rh at 2.78 Å [cuboctahedron]. Rh has 4 Zr at 2.78 Å and 8 Rh at 2.78 Å [cuboctahedron]. The shortest Zr–Zr distance is 3.93 Å.", "Formation energy: −0.740 eV per atom, from ω-Zr (space group P6/mmm, lower in r²SCAN than its usual form) and fcc Rh (space group Fm-3m).", "Magnetism: no moments. No lower state came from starting with parallel or opposed spins.", "Band gap (r²SCAN): none, so it is a metal. The density of states at the Fermi level, averaged over about 0.1 eV, is 0.81 per eV per atom."]}, "run_times": {"this_calculation": ["r²SCAN single point, 11 runs: from 1 s (4 atoms, 500 k-points, light settings) to 30 s (8 atoms, 432 k-points, spin-polarised, light settings) on 4 vCPUs (AMD EPYC), summing to 92 s.", "r²SCAN relaxation, 2 runs (4 atoms, 4 steps): 6 s (686 k-points) and 18 s (3,456 k-points) on 4 vCPUs (AMD EPYC).", "r²SCAN single point with band energies (4 atoms, 686 k-points, bands at 140 k-points): 4 s on 4 vCPUs (AMD EPYC).", "Together these used 8.0 vCPU-minutes."]}}